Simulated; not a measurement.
{"formula": "YMn4Si2", "space_group": "P4_2/mnm", "property": "altermagnetism and spin splitting", "method": {"name": "r²SCAN", "program": "The DFT code and BoltzTraP2 26.3.1", "known_error": "Its classing of a given order agreed with a second analysis for all 137 antiferromagnets in our tests, and r²SCAN overstated the largest splitting by 40% in the one metal that we set against photoemission (Yang et al., arXiv:2405.12575)."}, "notes": ["The remaining notes are on the crystal's structure and ground state.", "r²SCAN can give a metal moments that are too large, or that the real one lacks, and can choose the wrong order.", "r²SCAN's large moments on Mn made several metals' volumes over 5% too large in our tests."], "structure": {"cell": {"a": 7.607, "c": 3.874}, "sites": [["Y", "2a", 0, 0, 0], ["Mn", "8i", 0.1547, 0.588, 0], ["Si", "4f", 0.2873, 0.2873, 0]], "relaxed_in": "r²SCAN", "starting_structure": "a guess, made by putting other elements into another crystal's structure, and relaxing or resizing it with learned potentials"}, "values": {"is_altermagnet": true, "largest_spin_moment_within_a_sphere_μB": 3.43, "wave_type": "d", "mean_splitting_in_the_top_1_eV_of_filled_states_eV": 0.063, "mean_splitting_in_the_bottom_1_eV_of_empty_states_eV": 0.073, "largest_splitting_in_those_filled_states_eV": 0.577, "largest_spin_polarisation_of_a_current_percent": 46, "is_clearly_below_other_sorts_of_order": null, "best_other_order_less_best_altermagnet_meV_per_magnetic_atom": 22}, "ground_state": {"method": "r²SCAN", "program": "dft", "energy_above_hull_meV_per_atom": 0, "magnetic_order": "antiferromagnetic"}, "notes_on_the_results": {"notes": ["In the calculated order, spins are parallel out to 2.71 Å, and opposed in all of the Mn–Mn pairs at 2.72 Å and in none at 2.77 Å. The real crystal's pattern can be another.", "It is an altermagnet, of d-wave type. No translation or inversion takes one spin's atoms to the other's, but a fourfold screw rotation does. So the two spins' bands are split, with a sign that changes across two surfaces through Γ. Of the orders that were searched, the best that isn't an altermagnet lies 45 meV per Mn higher. That compares the best order of each sort on the structure and k-points of the search's rougher runs, and so leaves out what each gains by relaxing. An order that alternates from cell to cell is no altermagnet. For each of the 5 distinct ways to double the cell, the one that is most like this order was also run, with no atom moved from this order's own relaxed structure. The lowest of those, which alternates across the (110) planes, lies 22 meV per Mn higher. The energy that is given for the best other order counts the lowest of the doubled cells too.", "The splittings leave out spin–orbit coupling, and are between each band and the same band of the other spin at its k-point. A mean splitting is over a mesh of 1,009 k-points that is skewed to keep off the planes where symmetry allows no splitting. The largest splitting found in the top 1 eV of the filled states is 0.58 eV, between −1.58 and −1.00 eV from the Fermi level, at a point near k = (0.3, 0.3, 0). Bands are paired in order of energy, which understates a splitting where they cross. By BoltzTraP2, at 300 K and with one relaxation time for both spins, a current is polarised by up to 46%, one way along [1 1 0] and the other way along [1 −1 0]. Here k is in the reciprocal axes of the conventional cell."]}, "run_times": {"this_property": ["r²SCAN single point with band energies (14 atoms, 400 k-points, bands at 504 k-points, spin-polarised): 88 s on 16 vCPUs (Intel Xeon).", "BoltzTraP2, band interpolation and Boltzmann transport for one spin (14 atoms, 9 bands, 155 irreducible k-points): 2 s on 16 vCPUs (AMD EPYC).", "r²SCAN single point, 6 runs (spin-polarised): from 13 s (14 atoms, 192 k-points) to 42 s (28 atoms, 96 k-points) on 16 vCPUs (Intel Xeon), summing to 3.1 min.", "Together these used 74 vCPU-minutes."]}}